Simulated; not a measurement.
{"formula": "Na3Sm2YS6", "space_group": "C2/m", "property": "refractive index and optical absorption", "method": {"name": "r²SCAN by independent particles, moved to HSE06's gap, without excitons, local fields, phonons or spin–orbit coupling", "program": "our DFT code", "known_error": "We have no test with 4f electrons held in the core, and in our tests on 54 other crystals with direct gaps over 1.2 eV, it missed the refractive index measured below the gap by 3% on average."}, "notes": ["The 4f electrons of Sm are held in the core, so every transition from or to them is missing, and the real crystal can absorb light below these onsets.", "The onsets share the error of HSE06's gap. In our tests on six semiconductors with 4f electrons in the core, HSE06's gap was narrower than the measured one, mostly an edge of absorption, by 0.35 eV on average and by up to 0.6.", "Coordinates of k are in the reciprocal axes of the conventional cell.", "The remaining notes are on the crystal's structure and ground state.", "Sm is calculated as trivalent, with its 4f electrons held in the core, so their moment and levels are left out. Its PAW file is pslibrary's, regenerated with an added f projector that was set by agreement with VASP.", "Sm's empty 4f level may really lie below the conduction band, and narrow the gap.", "The gap in r²SCAN is usually too narrow, unless a real 4f level lies inside it."], "values": {"refractive_index_at_long_wavelengths": 2.22, "electronic_permittivity": 4.94, "refractive_index_at_589_nm": 2.33, "refractive_index_at_589_nm_by_polarisation": {"perpendicular to the ab plane": 2.23, "along a": 2.38, "along b": 2.38}, "birefringence_at_long_wavelengths": 0.116, "birefringence_at_589_nm": 0.144, "abbe_number": 15, "onset_of_direct_absorption_at_1_per_μm_eV": 3.88, "onset_above_band_gap_eV": 0.72, "onset_of_direct_absorption_at_10_per_μm_eV": 3.94, "direct_absorption_at_589_nm_per_μm": 0, "efficiency_of_an_ideal_solar_cell_0.5_μm_thick_by_direct_absorption_percent": 0.2}, "structure": {"cell": {"a": 6.987, "b": 12.104, "c": 7.028, "beta": 109.36}, "sites": [["Na", "2a", 0, 0, 0], ["Na", "4g", 0, 0.3333, 0], ["Sm", "4h", 0, 0.1666, 0.5], ["Y", "2d", 0, 0.5, 0.5], ["S", "4i", 0.2488, 0, 0.7308], ["S", "8j", 0.2413, 0.3358, 0.7315]], "relaxed_in": "r²SCAN", "starting_structure": "a calculated one from the Alexandria database"}, "ground_state": {"method": "r²SCAN", "program": "our DFT code", "energy_above_hull_meV_per_atom": 1, "magnetic_order_without_4f_moments": "none"}, "notes_on_the_results": {"notes": ["Every transition is moved up by 0.58 eV, which makes the least direct gap 3.49 eV, as in HSE06. The band gap in HSE06 is 3.16 eV, and without phonons nothing is absorbed between the two.", "The transition across r²SCAN's least direct gap, at the zone-boundary point k = (0.5, 0.5, −0.5), is forbidden or nearly so: its Kane energy 2|p|²/m is under 0.01 eV. The first transition at that point whose mean Kane energy is 1 eV or more lies 0.42 eV higher.", "Direct absorption that is under 1 per μm, but can still matter in a thick piece, begins at the least direct gap of 3.49 eV.", "The polarisations' onsets lie close together: their spread, from where one reaches 1 per μm to where all do, is 0.01 eV.", "Up to 10 eV, the mean ε₂, smoothed by 0.1 eV, has peaks of 8.5 at 4.5 eV and 9.7 at 7.1 eV.", "Sunlight (AM1.5G) offers 1.2 mA/cm² above the band gap of 3.16 eV, of which a film 500 nm thick on a mirror, with no reflection at its front, absorbs 0.1 by direct transitions. With only the radiative loss of a perfect absorber with that gap, a film's efficiency would be 0.2%. With so indirect a gap a real film also absorbs with a phonon's help, as silicon does, and could be far more efficient."]}, "run_times": {"this_property": ["Our DFT code, HSE06 single point with band energies (12 atoms, 36 k-points, bands at 3 k-points): 88 s on 16 vCPUs (Intel Xeon).", "Our DFT code, r²SCAN single point with independent-particle optics (12 atoms, 4×4×4 k-mesh, 116 bands, k·p interpolation between the k-points): 4.1 min on 4 vCPUs (Intel Xeon).", "Our DFT code, r²SCAN single point with independent-particle optics (12 atoms, 4×4×4 k-mesh, 1 k-point for the optics, 39 empty bands): 41 s on 4 vCPUs (Intel Xeon).", "Together these used 43 vCPU-minutes."]}}